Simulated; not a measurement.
{"conductor": "NiSi (MnP type)", "space_group": "Pnma", "boundary": "(011) twin boundary", "disorientation_deg": 62, "guest": "Al in place of Ni", "series": ["The resistance that guests add to the (011) twin boundary of NiSi (MnP type)", "The resistance that Al adds to conductors' grain boundaries"], "method": "Landauer transmission at zero bias between two semi-infinite perfect crystals, from plane-wave PAW DFT in our DFT code, in r²SCAN, PBEsol and LAK (the meta-GGA of Lebeda, Aschebrock and Kümmel), all on one structure. The junction's potential comes from a slab of 140 atoms, with about 15 Å or more of each crystal, k-points that span 38 Å or more, a Gaussian smearing of 0.1 eV and no search for lower electronic states. Each crystal's potential comes from a bulk run of its own. The plane waves fade out smoothly around 480 eV in r²SCAN, 360 eV in PBEsol and 570 eV in LAK. The conductance per area, G, is averaged over the electrons' energies at 300 K, with the atoms at rest, and is summed over 1,335 inequivalent k-points in r²SCAN, which the program refined. With G₁ and G₂ the perfect crystals' ballistic conductances, the specific resistance is 1/G − (1/G₁ + 1/G₂)/2, a formula that takes the arriving electrons' directions to be randomised. 1 fΩ m² is 10⁻¹⁵ Ω m². Those sizes and methods are of the cell with 3.01 guests per nm². The clean boundary has the same cutoffs, in its own repeat.", "structure_found_by": "The clean boundary is flat, ordered and at 0 K. 854 trials on interatomic potentials, ranked by the learned potential PET-MAD, proposed its forms, at the crystal's own composition. r²SCAN relaxed the best in a periodic bicrystal, whose boundaries are about 14 Å apart, and this is the lowest that ended soundly, or the simplest that ties with it. It was then set between two perfect crystals at r²SCAN's lattice, which were held at the offset of that bicrystal's grains, and r²SCAN relaxed the 20 Å between them again, in a slab with about 7 Å or more of each. At 1.51 guests per nm², a learned potential proposed the guest's sites, r²SCAN relaxed 4 of them, and the lowest sound one was taken. Each denser cell starts from that site in a smaller repeat, with no new search, so it needn't be the lowest form at its coverage, and whether it would form wasn't calculated. Every cell was relaxed as a bicrystal with guests at one of its two boundaries, whose grains could part and slide, and then between perfect crystals as the clean one was. The guests are an ordered array, and not a random one. The dilute guest had no moment over 0.1 μB, so no cell has spin.", "tests": "On 15 ordered grain boundaries in 11 conductors, 25 Å of each crystal in the slab changed the resistance by at most 0.5%. Relaxing a region about 10 Å thicker around each of those boundaries changed its resistance by at most 2%. As a second code, SIESTA with TBtrans repeated 200 of our smaller ordered boundaries in PBEsol, on the same structures and by the same formula. Of those, 95 had a guest, and 183 were drawn at random. It gave no result on 2 more. Our DFT code's whole resistance differed from SIESTA's by a median 1.3%, and by at most 20%. In seven null tests, in which the guest was the host's own atom in a shaken supercell, the resistance came within 1.5% of the clean boundary's, and our margin for a real change is twice that. Without the refined run, what the guests add in the main method moved by a median 0.2% of the clean boundary's resistance, and by at most 3%, in 51 cells of 19 cases. A null test at copper's coherent twin was then 3.6% off, so without that run the margin is 7% at a boundary that reflects under a tenth.", "lab_check": "We found no usable measurement of what a known amount of an impurity adds to a boundary's resistance. On elemental metals' clean boundaries this method missed its lab check, as in earlier studies, since real polycrystals resisted up to several times as much.", "the_dilute_site": {"about": "In r²SCAN, PBEsol and RPBE, on r²SCAN's structures, scaled to each method's lattice, at a fixed length and at 0 K. A negative energy favours the boundary over the guest's lowest such site in the bulk. In 20 tests, twice the area moved such an energy by about 0.04 eV on average (3 to 6% of the mean size), and by 0.2 eV at most. The lab check above isn't of these energies.", "sort": "in place of Ni", "distance_from_the_boundary's_plane_A": 0.0, "segregation_energy_eV": {"r²SCAN": -0.68, "PBEsol": -0.67, "RPBE": -0.58}}, "by_coverage": [{"guests_per_nm2": 1.51, "guests'_spacing_along_their_rows_and_between_those_A": [8.3, 8.0], "doubts": ["Some of these results are doubtful; see the notes after them."], "results": {"r²SCAN": {"specific_resistance_fOhm_m2": 1.78, "conductance_per_fOhm_m2": 0.2809, "perfect_crystal's_ballistic_conductance_per_fOhm_m2": 0.563, "percent_of_channels_reflected": 50.1, "program's_estimate_of_the_k_sum's_error_in_the_conductance_percent": 0.6}, "PBEsol": {"specific_resistance_fOhm_m2": 1.76, "conductance_per_fOhm_m2": 0.2844, "perfect_crystal's_ballistic_conductance_per_fOhm_m2": 0.57, "percent_of_channels_reflected": 50.1, "program's_estimate_of_the_k_sum's_error_in_the_conductance_percent": 0.6}, "LAK": {"specific_resistance_fOhm_m2": 1.81, "conductance_per_fOhm_m2": 0.278, "perfect_crystal's_ballistic_conductance_per_fOhm_m2": 0.56, "percent_of_channels_reflected": 50.3, "program's_estimate_of_the_k_sum's_error_in_the_conductance_percent": 0.6}}, "clean_boundary's_specific_resistance_fOhm_m2": {"r²SCAN": 1.84, "PBEsol": 1.78, "LAK": 1.89}, "added_resistance_fOhm_m2": {"r²SCAN": -0.05, "PBEsol": -0.02, "LAK": -0.07}, "added_as_percent_of_the_clean": {"r²SCAN": -3, "PBEsol": -1, "LAK": -4}, "agreement": "The change is within our margin of 3% in some of the methods.", "in_r²SCAN": {"guest's_neighbours_within_1.25_times_its_shortest_bonds_A": {"Si": [2.49, 2.49, 2.5, 2.5, 2.71, 2.71], "Ni": [2.51, 2.57, 2.57, 2.9, 2.9]}, "widening_over_the_clean_boundary_A": 0.11, "grains'_slide_from_the_start_A": 0.01, "largest_change_in_a_distance_under_3.5_A_from_the_start_A": 0.02, "guest's_Bader_charge_e": 2.08}, "notes_on_the_results": {"doubts": ["In r²SCAN and PBEsol and LAK this cell or the clean one lacks the second, refined self-consistent run, so their difference is less sure."]}}, {"guests_per_nm2": 3.01, "guests'_spacing_along_their_rows_and_between_those_A": [5.1, 6.5], "doubts": ["Some of these results are doubtful; see the notes after them."], "results": {"r²SCAN": {"specific_resistance_fOhm_m2": 1.91, "conductance_per_fOhm_m2": 0.2716, "perfect_crystal's_ballistic_conductance_per_fOhm_m2": 0.563, "percent_of_channels_reflected": 51.8, "program's_estimate_of_the_k_sum's_error_in_the_conductance_percent": 0.7}, "PBEsol": {"specific_resistance_fOhm_m2": 1.87, "conductance_per_fOhm_m2": 0.2761, "perfect_crystal's_ballistic_conductance_per_fOhm_m2": 0.57, "percent_of_channels_reflected": 51.6, "program's_estimate_of_the_k_sum's_error_in_the_conductance_percent": 0.7}, "LAK": {"specific_resistance_fOhm_m2": 1.93, "conductance_per_fOhm_m2": 0.2689, "perfect_crystal's_ballistic_conductance_per_fOhm_m2": 0.559, "percent_of_channels_reflected": 51.9, "program's_estimate_of_the_k_sum's_error_in_the_conductance_percent": 0.7}}, "clean_boundary's_specific_resistance_fOhm_m2": {"r²SCAN": 1.84, "PBEsol": 1.78, "LAK": 1.89}, "added_resistance_fOhm_m2": {"r²SCAN": 0.07, "PBEsol": 0.09, "LAK": 0.04}, "added_as_percent_of_the_clean": {"r²SCAN": 4, "PBEsol": 5, "LAK": 2}, "agreement": "The change is within our margin of 3% in some of the methods.", "in_r²SCAN": {"guest's_neighbours_within_1.25_times_its_shortest_bonds_A": {"Ni": [2.48, 2.62, 2.62, 2.93, 2.94], "Si": [2.49, 2.49, 2.5, 2.5, 2.73, 2.74]}, "widening_over_the_clean_boundary_A": 0.22, "grains'_slide_from_the_start_A": 0.02, "largest_change_in_a_distance_under_3.5_A_from_the_start_A": 0.19, "guest's_Bader_charge_e": 2.05}, "notes_on_the_results": {"doubts": ["In r²SCAN and PBEsol and LAK this cell or the clean one lacks the second, refined self-consistent run, so their difference is less sure."]}}], "the_boundary": {"about": "In r²SCAN, for the clean boundary in the periodic bicrystal. A bond joins unlike atoms within 2.94 Å. An atom is disturbed if its neighbours lie, as a root mean square, over a tenth of the shortest bond from their places in either grain.", "lattice_constants_A": [5.111, 3.345, 5.569], "energy_J_m2": 0.279, "excess_volume_A3_per_A2": 0.04, "repeat's_area_A2": 33.2, "the_boundary's_plane_is": "a glide plane", "disturbed_atoms_per_nm2": 12.0, "net_bonds_missing_per_nm2": 0.0, "shortest_distances_A": {"bicrystal": {"Ni–Ni": 2.6, "Ni–Si": 2.22, "Si–Si": 2.59}, "bulk": {"Ni–Ni": 2.64, "Ni–Si": 2.26, "Si–Si": 2.65}}}, "structure_at_3.01_guests_per_nm2": {"guest's_place_among_the_atoms_between_counted_from_0": 27, "repeat_in_the_plane_A": [[5.111, 0.0, 0.0], [0.0, 6.4961, 0.0]], "lower_crystal": {"fills_the_heights_below_A": 4.324, "vectors_A": [[5.111, 0.0, 0.0], [0.0, 6.4961, 0.0], [0.0, 1.7221, 2.8673]], "atoms_A": [["Ni", -1.236, 1.154, 8.449], ["Ni", 1.241, 4.402, 8.449], ["Ni", 3.797, 3.818, 8.8], ["Ni", 1.32, 0.57, 8.8], ["Si", -0.361, 4.044, 6.713], ["Si", 0.366, 2.518, 9.58], ["Si", 2.922, 0.927, 10.536], ["Si", 2.194, 2.453, 7.669]]}, "atoms_between_A": [["Si", 2.926, 3.963, 4.804], ["Si", 2.195, 0.712, 4.803], ["Ni", 3.876, 5.911, 5.592], ["Ni", 1.243, 2.659, 5.583], ["Ni", 3.8, 2.077, 5.93], ["Ni", 1.319, 5.321, 5.922], ["Si", 0.373, 0.776, 6.718], ["Si", 4.745, 4.025, 6.72], ["Si", 2.205, 2.442, 7.664], ["Si", 2.916, 5.688, 7.671], ["Ni", 1.24, 4.383, 8.434], ["Ni", 3.876, 1.136, 8.453], ["Ni", 1.323, 0.565, 8.815], ["Ni", 3.794, 3.812, 8.816], ["Si", 4.773, 5.752, 9.58], ["Si", 0.378, 2.512, 9.59], ["Si", 2.156, 4.161, 10.539], ["Si", 2.89, 0.907, 10.542], ["Ni", 3.87, 2.856, 11.285], ["Ni", 1.239, 6.104, 11.413], ["Ni", 3.771, 5.485, 11.622], ["Ni", 1.319, 2.294, 11.726], ["Si", 4.698, 0.948, 12.361], ["Si", 0.284, 4.214, 12.491], ["Si", 3.074, 2.637, 13.392], ["Si", 2.237, 5.688, 13.464], ["Ni", 3.85, 4.475, 14.471], ["Al", 1.295, 1.26, 14.482], ["Ni", 3.85, 0.701, 14.477], ["Ni", 1.294, 3.744, 14.478], ["Si", 0.348, 5.686, 15.49], ["Si", 4.622, 2.64, 15.559], ["Si", 2.306, 4.218, 16.461], ["Si", 3.003, 0.95, 16.594], ["Ni", 1.269, 2.297, 17.224], ["Ni", 3.928, 5.488, 17.335], ["Ni", 1.349, 6.107, 17.539], ["Ni", 3.829, 2.859, 17.668], ["Si", 4.81, 0.911, 18.412], ["Si", 0.433, 4.164, 18.414], ["Si", 2.21, 2.515, 19.362], ["Si", 2.925, 5.756, 19.375], ["Ni", 3.904, 3.816, 20.137], ["Ni", 1.265, 0.569, 20.139], ["Ni", 3.823, 1.14, 20.5], ["Ni", 1.348, 4.386, 20.519], ["Si", 4.783, 5.692, 21.282], ["Si", 0.383, 2.445, 21.29], ["Si", 2.215, 0.779, 22.236], ["Si", 2.954, 4.028, 22.233], ["Ni", 1.269, 5.324, 23.032], ["Ni", 3.898, 2.08, 23.023], ["Ni", 1.345, 2.663, 23.371], ["Ni", 3.823, 5.914, 23.362], ["Si", 4.773, 3.966, 24.15], ["Si", 0.393, 0.716, 24.15]], "upper_crystal": {"fills_the_heights_above_A": 24.63, "vectors_A": [[-5.111, 0.0, 0.0], [0.0, -6.4961, 0.0], [0.0, -1.7221, 2.8673]], "atoms_A": [["Ni", 1.268, 5.348, 23.021], ["Ni", -1.209, 2.099, 23.021], ["Ni", -3.764, 2.683, 23.372], ["Ni", -1.287, 5.931, 23.372], ["Si", 0.394, 2.457, 21.285], ["Si", -0.334, 3.983, 24.152], ["Si", -2.89, 5.574, 25.108], ["Si", -2.162, 4.048, 22.24]]}}, "run_times": ["r²SCAN relaxation between two leads, in our DFT code (96 atoms): 15 s on one H200.", "r²SCAN relaxation of a bicrystal and its third vector, in our DFT code, 2 runs (80 to 160 atoms): 13 to 15 s each on one H100.", "r²SCAN relaxation of a bicrystal and its third vector, in our DFT code, 2 runs (80 to 160 atoms): 22 to 30 s each on 32 vCPUs (AMD EPYC).", "r²SCAN relaxation between two leads, in our DFT code, 2 runs (96 to 192 atoms): 22 to 27 s each on one H100.", "r²SCAN transmission in our DFT code, 2 runs (140 to 280 atoms): 172 to 333 s each on one H100.", "PBEsol transmission in our DFT code, 2 runs (140 to 280 atoms): 170 to 553 s each on one H100.", "LAK transmission in our DFT code, 3 runs (140 to 280 atoms): 76 to 381 s each on one H100.", "r²SCAN transmission in our DFT code (140 atoms): 1,315 s on 32 vCPUs (AMD EPYC).", "PBEsol transmission in our DFT code (140 atoms): 1,301 s on 32 vCPUs (AMD EPYC 9755)."]}